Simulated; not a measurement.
{"formula": "CuGaS2", "space_group": "I-42d", "property": "the volume at which its energy is least, and the bulk modulus", "method": {"name": "AFQMC on the volume, starting from the crystal as relaxed in r²SCAN", "program": "Our DFT code; VASP 6.6.1", "by_quantity": ["bulk modulus: AFQMC, under hydrostatic pressure; in a supercell of 8 atoms, carried to the infinite crystal by the RPA", "volume: AFQMC; in a supercell of 8 atoms, carried to the infinite crystal by the RPA"], "in_general": "Auxiliary-field quantum Monte Carlo (AFQMC), without a constraint, in a supercell of up to 168 electrons, carried to the infinite crystal by Hartree–Fock and the random-phase approximation (RPA). It takes three volumes, without vibrations. For twelve simple crystals its volumes lay 0.9% above the measurements in Goldzak et al. (2022) on average, and r²SCAN's 1.2%. Its bulk moduli missed by 2% (at most 8%), and r²SCAN's by 3%. Our DFT code does the random walk, with harder atomic datasets than a ground state's, at their own cutoff. VASP gives Hartree–Fock and the RPA. Our own scripts choose the supercells, extrapolate in the basis and the k-mesh, and add the parts.", "caveats": ["Our DFT code calculated the energy by auxiliary-field quantum Monte Carlo (AFQMC) at 16.82, 18.59 and 20.54 Å³ per atom, in a supercell of 8 atoms at one k-point, with a basis made from PBEsol's orbitals. VASP carried it to the infinite crystal by the random-phase approximation (RPA) on Hartree–Fock orbitals. The cell's shape changes as it does under a slight pressure in r²SCAN. At each volume, r²SCAN relaxed the atoms.", "The errors are judged from the walk's noise, and from our tests on other crystals against measurements and in larger supercells."]}, "notes": ["Our DFT code calculated the energy by auxiliary-field quantum Monte Carlo (AFQMC) at 16.82, 18.59 and 20.54 Å³ per atom, in a supercell of 8 atoms at one k-point, with a basis made from PBEsol's orbitals. VASP carried it to the infinite crystal by the random-phase approximation (RPA) on Hartree–Fock orbitals. The cell's shape changes as it does under a slight pressure in r²SCAN. At each volume, r²SCAN relaxed the atoms.", "The errors are judged from the walk's noise, and from our tests on other crystals against measurements and in larger supercells. The curve's shape is r²SCAN's: the volume takes only its slope from AFQMC, and the bulk modulus its curvature too."], "values": {"volume_by_AFQMC_in_Å³_per_atom": 18.62, "correction_by_AFQMC_to_the_volume_in_%": 0.2, "bulk_modulus_by_AFQMC_in_GPa": 88}, "structure": {"cell": {"a": 5.319, "c": 10.513}, "sites": [["Cu", "4a", 0, 0, 0], ["Ga", "4b", 0, 0, 0.5], ["S", "8d", 0.2501, 0.25, 0.125]], "relaxed_in": "r²SCAN", "starting_structure": "a measured one from the Crystallography Open Database"}, "notes_on_the_results": {"notes": ["Volume by AFQMC: 18.62 ± 0.38 Å³ per atom, with the atoms at rest, which is 0.2% larger than r²SCAN's 18.59. The difference is no more than the error, so it doesn't settle which volume is the larger.", "Bulk modulus by AFQMC: 88 ± 10 GPa, at that volume. On the same path r²SCAN gives 85 GPa, at its own volume.", "From the smallest volume to the largest, AFQMC's energy changes by −13 meV per atom, and r²SCAN's by −9. Of AFQMC's, Hartree–Fock gives −271, the RPA's correlation 238 and the walk 20.", "Found in the same way, and set against r²SCAN's, the volume with Hartree–Fock alone is far over 5% larger, and with the RPA on Hartree–Fock orbitals it is about 1% larger."], "on_the_method": {"uncertainty_of_the_calculation": {"bulk modulus": "10.0 GPa", "volume": "0.38 Å³ per atom"}}}, "run_times": {"this_calculation": ["Our DFT code, PBEsol ground state (8 atoms, 3×3×3 k-mesh): 4 s on 4 vCPUs (Intel Xeon).", "Our DFT code, r²SCAN relaxation in a fixed cell, 5 runs (8 atoms, 245 k-points): from 17 s (2 steps) to 96 s (3 steps) on 4 vCPUs, summing to 3.9 min.", "Our DFT code, free-projection AFQMC energy with its PBEsol orbitals, 3 runs (8 atoms, 1 k-point, 72 correlated electrons, 234 orbitals): from 19 min (statistical error of 1.7 meV per atom) to 26 min (statistical error of 2.5 meV per atom) on 32 vCPUs (Intel Xeon), summing to 70 min."]}}